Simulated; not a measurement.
{"material": "P4₂/mnm TiO₂(100) on I4/mmm WSi₂(001)", "what": "A dielectric film's permittivity, and the inverse capacitance of its ideal interface, calculated in r²SCAN+rVV10", "check_against_measurements": "The interface capacitance from this method failed its check against measurements, so it is only an ideal, abrupt interface's and shouldn't be taken for a real device's. On six measured capacitors it did worse than guessing, being about 60 m²/F too low for two of amorphous Al₂O₃, for which sapphire stood in, and from 7 too low to 9 too high for the others. The permittivities were far better than guessing, but also missed the bars that were set beforehand: the static one through a few crystals with soft modes, and the electronic one narrowly.", "cell": {"method": "Both lattices are from r²SCAN+rVV10 in VASP, and the electrode is strained to fit the film. This is the pair's smallest fit, whose faces needn't be those that would grow. The learned potential PET-MAD, with D3's dispersion, relaxed 32 placings and chose the endings and how the two lie. r²SCAN+rVV10 in our DFT code then relaxed the stack to 0.01 eV/Å, within any symmetry that it nearly had, and with the electrode's last 3 Å held where that potential left it. The DFT runs have no spin. It wasn't searched for unstable modes, and nothing tests whether the two would react.", "film": {"bulk_lattice_lengths_A": [4.587, 4.587, 2.957], "atoms": 90, "thickness_between_outer_atoms_A": 22.7, "plane_at_the_interface_before_relaxing": "3 O"}, "electrode": {"bulk_lattice_lengths_A": [3.204, 3.204, 7.795], "atoms": 36, "thickness_between_outer_atoms_A": 10.5, "plane_at_the_interface_before_relaxing": "4 Si", "strain_in_the_plane": "+1.3% and −2.1%"}, "shortest_distance_across": "1.68 Å, from the electrode's Si to the film's O"}, "with_frozen_ions": {"method": "r²SCAN+rVV10, with electrons and then holes drawn in by a charged sheet over the film. The ions are frozen.", "program": "our DFT code", "no_value": "The gate changed the filling of the film's own levels by more than our limit, which is 2% of the added carriers, with both electrons and holes. That says nothing of a real stack's leakage, since this functional's gaps are too narrow and the levels may belong to the film's cut faces."}, "bulk_crystal": {"method": "The dielectric response of the film's bulk crystal in r²SCAN+rVV10, along the film's normal, at 0 K and in a fixed cell", "program": "our DFT code", "known_error": "Against measurements, the electronic value was 5% too high on average (41 crystals). The static one was a median of 5% off (43), but up to 60% too high where a mode is soft, and over three times too high in rutile.", "warnings": ["Some of these results are doubtful; see the notes after them."], "pressure_at_this_lattice_GPa": -1.0, "static_permittivity": 311.0, "electronic_permittivity": 6.61, "notes_on_the_results": {"warnings": ["The static dielectric tensor may be off by 0.2% because a polar mode is soft. Rerun with .accuracy('high') and without any SCF tolerance, then compare the two tensors."]}}, "structure": {"about": "As relaxed above. The first 90 atoms are the film's.", "cell_in_the_plane_A": [[0.0, 4.587], [-8.872, 0.0]], "symbols": "O Ti O O Ti O O Ti O O Ti O O Ti O O Ti O O Ti O O Ti O O Ti O O Ti O O Ti O O Ti O O Ti O O Ti O O Ti O O Ti O O Ti O O Ti O O Ti O O Ti O O Ti O O Ti O O Ti O O Ti O O Ti O O Ti O O Ti O O Ti O O Ti O O Ti O Si W Si Si W Si Si W Si Si W Si Si W Si Si W Si Si W Si Si W Si Si W Si Si W Si Si W Si Si W Si", "positions_A": "-5.92 1.72 40.65; -4.44 2.23 39.69; -5.92 3.42 38.90; -4.44 1.03 38.30; -5.92 4.57 37.45; -4.44 3.75 36.55; -5.92 1.47 36.01; -4.44 2.30 35.12; -5.92 3.27 34.24; -4.44 0.97 33.72; -5.91 0.02 32.85; -4.44 3.74 31.94; -5.92 1.44 31.43; -4.44 2.33 30.56; -5.92 3.24 29.64; -4.44 0.95 29.13; -5.91 0.03 28.29; -4.44 3.73 27.34; -5.92 1.43 26.83; -4.43 2.34 26.00; -5.91 3.24 25.04; -4.43 0.94 24.53; -5.91 0.03 23.73; -4.42 3.73 22.71; -5.85 1.42 22.24; -4.40 2.38 21.39; -5.96 3.23 20.45; -4.38 0.99 19.76; -5.90 0.05 19.31; -4.87 3.67 18.02; -2.96 1.72 40.65; -1.48 2.23 39.69; -2.96 3.42 38.90; -1.48 1.03 38.30; -2.96 4.57 37.45; -1.48 3.75 36.55; -2.96 1.47 36.01; -1.48 2.30 35.12; -2.96 3.27 34.24; -1.48 0.97 33.72; -2.96 0.02 32.85; -1.48 3.74 31.94; -2.96 1.44 31.43; -1.48 2.33 30.56; -2.96 3.24 29.64; -1.48 0.95 29.13; -2.96 0.03 28.28; -1.48 3.73 27.34; -2.96 1.44 26.84; -1.48 2.34 26.00; -2.96 3.23 25.03; -1.49 0.94 24.53; -2.96 0.03 23.71; -1.49 3.73 22.71; -2.96 1.42 22.18; -1.52 2.38 21.39; -2.96 3.20 20.30; -1.53 0.99 19.76; -2.96 4.55 18.91; -1.04 3.67 18.02; 0.00 1.72 40.65; -7.39 2.23 39.69; -8.87 3.42 38.90; -7.39 1.03 38.30; 0.00 4.57 37.45; -7.39 3.75 36.55; -8.87 1.47 36.01; -7.39 2.30 35.12; 0.00 3.27 34.24; -7.39 0.96 33.72; 0.00 0.02 32.85; -7.39 3.74 31.94; 0.00 1.44 31.43; -7.39 2.33 30.56; 0.00 3.24 29.64; -7.39 0.95 29.13; 0.00 0.03 28.29; -7.39 3.73 27.34; 0.00 1.43 26.83; -7.39 2.34 26.01; -0.01 3.24 25.04; -7.39 0.97 24.51; -0.01 0.03 23.73; -7.39 3.73 22.77; -0.07 1.42 22.24; -7.39 2.27 21.55; -8.83 3.23 20.45; -7.39 0.92 20.15; -0.02 0.05 19.31; -7.39 0.27 17.92; -2.96 1.02 6.00; -2.96 3.31 7.29; -2.96 1.02 8.54; -2.96 3.31 9.85; -2.96 1.02 11.16; -2.96 3.32 12.45; -2.96 1.03 13.80; -2.96 3.32 14.99; -2.96 1.00 16.46; -7.39 1.02 6.00; -7.39 3.31 7.29; -7.39 1.02 8.54; -7.39 3.31 9.85; -7.39 1.01 11.16; -7.39 3.29 12.46; -7.39 0.94 13.77; -7.39 3.21 15.02; -7.39 0.79 16.32; -5.18 3.31 6.00; -5.18 1.02 7.29; -5.18 3.31 8.54; -5.18 1.02 9.86; -5.18 3.31 11.17; -5.17 1.03 12.46; -5.19 3.34 13.77; -5.18 1.07 15.07; -5.04 3.41 16.37; -0.74 3.31 6.00; -0.74 1.02 7.29; -0.74 3.31 8.54; -0.74 1.02 9.86; -0.74 3.31 11.17; -0.74 1.03 12.46; -0.72 3.34 13.77; -0.73 1.07 15.07; -0.88 3.41 16.37"}, "run_times": ["structure search with the learned potential PET-MAD and D3 (126 atoms): 220 s on 16 vCPUs (AMD EPYC).", "r²SCAN+rVV10 relaxation of the stack in our DFT code (126 atoms): 350 s on 16 vCPUs (AMD EPYC).", "r²SCAN+rVV10 gating of the stack with frozen ions in our DFT code, 2 runs (126 atoms): 459 to 528 s each on 16 vCPUs (AMD EPYC, Intel Xeon).", "r²SCAN+rVV10 dielectric response of the bulk crystal in our DFT code (6 atoms): 30 s on 16 vCPUs (Intel Xeon)."]}